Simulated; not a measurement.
{"film": "amorphous Ga–Zn oxide (Ga:Zn = 1:2)", "defect": "one Cl in place of an O", "series": "Cl atoms in place of O in amorphous Ga–Zn oxide (Ga:Zn = 1:2), from site to site", "method": "Plane-wave PAW DFT in our DFT code, at the one k-point (¼, ¼, ¼) and at the film's own fixed lattice. r²SCAN found the structures, with the middle of a smooth cutoff at 330 eV in the searches and then at 540 eV. HSE06, DD-PBE0 and HISS are single points at those structures, at 510 eV. DD-PBE0 has 1/ε∞ = 0.302 of exact exchange, by the film's calculated ε∞, and HISS is a double range-separated hybrid. An even number of electrons was relaxed without spin, and then tested for a lower magnetic state in r²SCAN, but not in the hybrids. \"HSE06, relaxed\" is no single point, but has each structure converged again in HSE06. At each charge DFT relaxed starting structures about the site. Where a first round of those gave a form of the wanted sort, with an even number of electrons, a learned potential proposed more. The lowest form of that sort was taken, which needn't be the lowest in the cell. Where hops were searched, it then settled, step by step, into any lower minimum that it reaches with its charge kept, either over less than 0.2 eV or, if that minimum is no hop away, by a way no higher than its lowest hop. The film wasn't annealed about it. At +1 it's the ion Cl⁻ at the chosen O's site, or within 2.5 Å of it. At −1, r²SCAN searched for a form that traps two further electrons on metals, of which one lies within 4.2 Å of that site or of the ion. Where there is none, or the level (+1/−1) lies over the conduction edge, it's a shallow donor as far as this search shows, and any such trap is at most metastable. Its starts had the ion at or beside its site, so that form and level are for an ion that has had no time to diffuse away. Parting into a neutral vacancy and a distant ion is often lower, and is estimated apart, where both were calculated. That adds the vacancy's formation energy to that of the added ion that is its cell's lowest in r²SCAN, with no interaction or barrier. Charge 0 wasn't searched, since all three traps of one electron that we tested gave it to the band in a larger cell. A formation energy has the Fermi level at the same method's conduction edge, counts Cl from ½Cl₂ and O from ½O₂ at rest, and has Kumagai and Oba's correction for a charge's images. A level (q/q′) is the Fermi level at which those charges' lowest forms tie. Unless they say otherwise, levels are counted from the same method's conduction edge in the perfect cell, with its atoms at rest, so a positive one is in the band. The valence edge is that cell's highest filled level, and a level under it means that the holes would rather be in the band. Two charges' forms may lie at different places, and what is calculated from both then includes the energy of that move. The edges are from a 2×2×2 mesh through Γ. Electrons that spread over more than a quarter of the atoms are the band's, and give no value. Atoms' charges and spins, lengths and harmonic wavenumbers are r²SCAN's, the last with all but the defect's own atoms held. A free energy adds the ideal gases, those atoms' modes and an O₂'s spin states, less the chosen O's three modes for each O of the film that those atoms include or replace, and no other change in the film's vibrations or edges. To see whether the glass itself had relaxed, each of r²SCAN's forms was undone and relaxed, which can miss a gain. A form one hop away wasn't, and may include one. It's the end of a hop that was recorded, and others may end lower. In, Ga and Zn count as bonded to O, F or N within 2.65, 2.35 and 2.5 Å, and to Cl within 0.35 more. Two anions are bonded within 2.1 Å, or 2.3 with Cl. A metal's count of O leaves out an added O₂. Its bond to O is broken or made if it passes that length by 0.15 Å on both sides. Coordinates are in Å from the middle of the defect's anions, or from the O that has most of a lone hole, as are a form's distances to the chosen site and to other forms. The film's change leaves out any atom that is added or taken out, with its bonds.", "film's_making": "The film is modelled by 7 cubic, periodic and stoichiometric cells of 156 atoms, with no surface and no hydrogen of their own. A learned potential cooled each from a melt, at 30 K/ps from 1,900 to 700 K, at no pressure. Most compositions were cooled more slowly, but those like this one then tend to crystallise. 1 more of this film's cells was dropped for beginning to crystallise. r²SCAN relaxed the cells to zero pressure, though a cube keeps a shear stress of about 1 GPa, and aged them: it put a vacancy (neutral, and +2) or a proton at each O, or a hydride beside each metal atom, relaxed, undid that and relaxed again, and kept any form that was over 0.04 eV lower with no O–O or metal–metal bond. A wider search can still find lower ones. A sputtered or ALD film isn't made so, and its structure may differ.", "known_errors": "At 30 sites of ten such defects in three compositions, r²SCAN's search was repeated with up to twice the starts and other random shakes. Of their 55 forms, 51 kept their energy within 0.05 eV. The other four differed by 0.3 to 0.5 eV (20 to 35% of r²SCAN's mean gap), two each way, so a search can miss a lower form. The two that fell were among the five traps beside F or Cl, so the level (+1/−1) may well be too high, there by 0.15 eV. In cells four times as large, relaxed again in r²SCAN at the lower cutoff and with no new search, 55 formation energies moved by 0.13 eV, and 39 levels by 0.12 (root mean squares; both about 9% of that gap). Those of charged added O, of two holes and of two trapped electrons moved by up to 0.5. At the same structures, 16 r²SCAN levels differed in VASP by 0.04 eV, and 47 formation energies by 0.08 (root mean squares; 3 and 6% of that gap). At 15 sites this defect's formation energy at +1 was higher there, by 0.13 eV (9%) on average, for a reason that we haven't traced. From each method's conduction edge, 27 two-electron levels of added O, and of N, F or Cl in an O's place, lay on average 0.60 eV higher in r²SCAN than in the RPA with G₀W₀'s edge, and 0.42 higher in HSE06 (20 and 14% of G₀W₀'s gap). DD-PBE0's and HISS's differed from the RPA's by 2 and 4% of it (root mean squares).", "lab_check": "No energy or level of this defect in an amorphous film was compared with a measurement, so those and their trends with composition are unchecked. In crystals, the enthalpies of making ZnCl₂, GaCl₃ and InCl₃ from their metals' oxides and Cl₂, with O₂ given off, were compared with measured ones, at 298 K and with r²SCAN's harmonic modes. HSE06's were 0.06 eV off for each Cl (a root mean square; 25% of these small enthalpies), within our bar of 0.2 eV, r²SCAN's 28%, DD-PBE0's 24% and HISS's 9%. HSE06's changes between metals were off by 12% of the measured changes, within our bar of 50%. None has dispersion, which would lower these open crystals, so errors may cancel there. HSE06's gap of amorphous InGaZnO₄ is 21% under measured ones, and DD-PBE0's and HISS's are 8 to 9% over.", "cell": {"atoms": "Ga24 Zn48 O84", "side_Å": 12.61, "film's_density_g/cm³": 5.14}, "site": "cell 3, site 113 (GaZn3), an O that was chosen at random, apart from its cell's others", "that_O_in_the_perfect_film": {"its_metals_(and_how_many_O_each_has)": "Ga at 1.92 Å (4 O), Zn at 1.96 Å (4 O), Zn at 1.99 Å (4 O), Zn at 2.09 Å (4 O)", "Bader_charge_e": -1.29, "electron's_potential_energy_over_the_mean_at_O_eV": -0.62, "atoms_within_3.5_Å_of_it_xyz": "O 0.00 0.00 0.00; Ga -0.36 1.47 -1.18; Zn 0.10 0.50 1.89; Zn -1.37 -1.42 0.27; Zn 1.70 -1.21 -0.22; O 1.05 1.55 -2.35; O -1.47 1.68 2.03; O -2.06 1.12 -1.98; O 1.36 -1.98 -1.93; O -2.08 -1.82 -1.47; O 1.20 2.36 1.71; O -0.56 3.12 -0.39; O -2.58 -1.00 1.72; O 3.28 -0.14 -0.25; O 1.94 -2.33 1.35; Zn 2.83 1.16 -1.56; Ga -0.50 3.10 1.44"}, "cell's_gap_eV": {"r²SCAN": 1.33, "HSE06": 2.56, "DD-PBE0": 3.78, "HISS": 3.45, "HSE06, relaxed": 2.59}, "calculated_static_permittivity_in_the_correction": 10.6, "charges": [{"charge": "+1", "starting_structures": "26", "it_is": "a chloride ion", "its_anions": [{"atom": "Cl", "its_metals_(and_how_many_O_each_has)": "Zn at 2.27 Å (3 O), Zn at 2.42 Å (3 O), Zn at 2.58 Å (4 O)", "Bader_charge_e": -0.64}], "from_the_chosen_site_Å": 0.41, "film's_change": {"furthest_move": "O by 1.44 Å", "move_over_0.5_Å": "4 O, 4 Zn and 1 Ga", "bonds_broken": "5 Zn–O", "bonds_made": "1 Ga–O and 2 Zn–O"}, "atoms_within_3.5_Å_xyz": "Cl 0.00 0.00 0.00; Zn -1.73 -1.47 0.02; Zn -0.89 0.08 2.24; Zn 1.92 -1.61 -0.59; O 0.97 2.53 1.49; O 1.10 -1.80 -2.28; O -1.84 1.72 1.94; Zn 2.48 1.16 -1.72; O 0.84 1.63 -2.68; O 1.86 -2.42 1.12; Ga -0.76 2.37 -2.12; O -2.65 -0.87 1.73; O 3.23 -0.19 -0.63; Ga -0.76 2.98 1.22; O -2.78 -1.30 -1.50; O -0.92 3.29 -0.57", "its_own_atoms'_wavenumbers_cm⁻¹": [262, 210, 141], "formation_energy_eV": {"r²SCAN": 1.08, "HSE06": 1.4, "DD-PBE0": 1.81, "HISS": 1.56, "HSE06, relaxed": 1.41}, "of_which_the_images'_correction_in_r²SCAN_eV": 0.08, "to_add_for_a_free_energy_eV": {"against": "1 bar of Cl₂ and 0.2 bar of O₂"}}, {"charge": "−1", "starting_structures": "41, of which 23 shared their charge with a band, or had no bond to hold it", "it_is": "a chloride ion, with two electrons trapped near it", "its_anions": [{"atom": "Cl", "its_metals_(and_how_many_O_each_has)": "Zn at 2.31 Å (3 O), Zn at 2.47 Å (3 O), Zn at 2.79 Å (4 O)", "Bader_charge_e": -0.68}], "trapped_electrons": {"of_the_highest_filled_level": "Ga with 3 O has 19% (and gains 0.75 e), Zn with 3 O has 18% (and gains 0.43 e)", "closest_of_those_metals": "Ga–Zn at 2.40 Å, against 3.20 in the perfect film"}, "from_the_chosen_site_Å": 0.2, "film's_change": {"furthest_move": "O by 1.65 Å", "move_over_0.5_Å": "7 O, 5 Zn and 1 Ga", "bonds_broken": "1 Ga–O and 5 Zn–O", "bonds_made": "1 Ga–O and 4 Zn–O"}, "atoms_within_3.5_Å_xyz": "Cl 0.00 0.00 0.00; Zn -0.83 -0.19 2.15; Zn -1.24 -2.09 -0.42; Zn 1.98 -1.88 -0.56; Ga -0.67 2.27 -1.88; O 0.93 1.58 -2.47; O 0.40 -2.92 -0.94; O 1.07 2.42 1.62; Zn 2.55 0.99 -1.57; O -1.72 1.61 2.14; O -2.74 -1.30 -1.20; Ga -0.67 2.88 1.43; O 3.23 -0.39 -0.48; O -0.86 3.25 -0.35; O -2.63 -0.95 2.00; O 2.04 -2.46 1.34", "its_own_atoms'_wavenumbers_cm⁻¹": [235, 204, 134], "trapped_electrons'_Kohn–Sham_level_from_the_conduction_edge_eV": {"r²SCAN": -0.25, "HSE06": -0.91, "DD-PBE0": -1.96, "HISS": -1.42, "HSE06, relaxed": -0.96}, "formation_energy_eV": {"r²SCAN": 2.54, "HSE06": 2.49, "DD-PBE0": 2.0, "HISS": 2.32, "HSE06, relaxed": 2.47}, "of_which_the_images'_correction_in_r²SCAN_eV": 0.16, "to_add_for_a_free_energy_eV": {"against": "1 bar of Cl₂ and 0.2 bar of O₂"}}], "between_the_charges'_forms_in_r²SCAN_Å": {"+1 and −1": 0.2}, "levels_from_the_conduction_edge_eV": {"(+1/−1)": {"r²SCAN": 0.73, "HSE06": 0.55, "DD-PBE0": 0.1, "HISS": 0.38, "HSE06, relaxed": 0.53}}, "stablest_of_these_charges_at_the_conduction_edge,_before_any_hop": {"r²SCAN": "+1", "HSE06": "+1", "DD-PBE0": "+1", "HISS": "+1", "HSE06, relaxed": "+1"}, "those_methods_agree_on_it": true, "formation_energy_of_this_site's_bare_vacancy,_before_any_settling_elsewhere,_by_charge_eV": {"+2": {"r²SCAN": 3.38, "HSE06": 3.66, "DD-PBE0": 4.75, "HISS": 4.58, "HSE06, relaxed": 3.69}, "0": {"r²SCAN": 3.11, "HSE06": 2.94, "DD-PBE0": 3.0, "HISS": 3.15, "HSE06, relaxed": 2.93}}, "energy_of_filling_it_from_½Cl₂,_with_electrons_at_the_conduction_edge_eV": {"from charge 0 to +1": {"r²SCAN": -2.02, "HSE06": -1.54, "DD-PBE0": -1.19, "HISS": -1.59, "HSE06, relaxed": -1.52}, "from charge +2 to +1": {"r²SCAN": -2.3, "HSE06": -2.26, "DD-PBE0": -2.95, "HISS": -3.02, "HSE06, relaxed": -2.28}}, "if_it_parts_into_that_vacancy_and_a_distant_ion": {"added_ions_compared_in_this_cell": 1, "formation_energy_of_the_lowest_at_−1_eV": {"r²SCAN": -1.44, "HSE06": -1.35, "DD-PBE0": -1.92, "HISS": -1.87, "HSE06, relaxed": -1.39}, "its_sum_with_the_neutral_vacancy's_eV": {"r²SCAN": 1.66, "HSE06": 1.59, "DD-PBE0": 1.08, "HISS": 1.28, "HSE06, relaxed": 1.54}, "that_sum_over_the_searched_form_at_−1_eV": {"r²SCAN": -0.88, "HSE06": -0.9, "DD-PBE0": -0.92, "HISS": -1.04, "HSE06, relaxed": -0.93}, "level_(+1/−1)_with_that_sum,_from_the_conduction_edge_eV": {"r²SCAN": 0.29, "HSE06": 0.09, "DD-PBE0": -0.36, "HISS": -0.14, "HSE06, relaxed": 0.07}}, "notes": ["At charge +1, this is the form into which it settled while its hops were searched, 0.05 eV under the first search's lowest in r²SCAN. ", "At charge +1, the film doesn't go back once the defect is undone, but in r²SCAN stays 0.39 eV over where it began.", "At charge −1, in r²SCAN, the highest filled level lies over the conduction edge or within 0.3 eV of it, so in a larger cell the band may take its electrons.", "At charge −1, the film doesn't go back once the defect is undone, but in r²SCAN stays 0.15 eV over where it began.", "In r²SCAN, HSE06, DD-PBE0, HISS and relaxed HSE06 it's a shallow donor here, unless the ion can leave its site behind, and this form at −1 is at most metastable."], "note_on_the_runs": "A run of rough relaxations has up to four, with the time of all and the steps of the longest.", "run_times": ["rough r²SCAN relaxations of a search, in our DFT code, 42 runs (156 atoms): 56 to 1,271 s each on 4 vCPUs (AMD EPYC, AMD EPYC 9755, Intel Xeon).", "relaxations with a learned potential, and not DFT (156 atoms): 6 s on one shared H100.", "r²SCAN relaxation and single point, in our DFT code, 7 runs (156 atoms): 153 to 291 s each on 8 vCPUs (AMD EPYC, AMD EPYC 9755, Intel Xeon).", "single points in HSE06, DD-PBE0, HISS, with the search for lower states, in our DFT code, 3 runs (156 atoms): 37 to 38 s each on one H100.", "HSE06 relaxation and single point, in our DFT code, 3 runs (156 atoms): 20 to 29 s each on one H100.", "r²SCAN force constants by finite differences, in our DFT code, 4 runs (156 atoms): 175 to 310 s each on 8 vCPUs (AMD EPYC, Intel Xeon).", "the molecule Cl₂ in each method, with its modes, in our DFT code (2 atoms): 122 s on 8 vCPUs (AMD EPYC).", "the molecule O₂ in each method, in our DFT code (2 atoms): 43 s on one H200.", "single points in HSE06, DD-PBE0, HISS, with the search for lower states, in our DFT code (156 atoms): 1,487 s on 16 vCPUs (Intel Xeon).", "HSE06 relaxation and single point, in our DFT code (156 atoms): 325 s on 16 vCPUs (AMD EPYC).", "single points in r²SCAN, HSE06, DD-PBE0, HISS, with the search for lower states, in our DFT code (156 atoms): 112 s on one H100.", "single points in HSE06, with the search for lower states, in our DFT code (156 atoms): 38 s on one H100."]}